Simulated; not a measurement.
{"formula": "La9B3C6I5", "space_group": "Pmmn", "property": "electric field gradients and quadrupole couplings", "method": {"name": "r²SCAN", "program": "dft", "known_error": "In our tests on 74 crystals, 83 quadrupole couplings of various elements lay typically 10% from the measured ones, and within 25% four times in five, though small ones can be far off."}, "notes": ["The gradients are for atoms at rest. Vzz is the tensor's principal value of largest size. A coupling is the size of eQVzz/h, for the isotope's tabulated quadrupole moment Q (Stone, IAEA, INDC(NDS)-0833, 2021). A site's number counts its element's sites in the structure's order.", "Spin–orbit coupling is left out, which can move the gradients at and beside I. In our tests it moved some heavy elements' by next to nothing, and Bi's in Bi₂Se₃ by over half."], "caution": "Some of these results are doubtful; see the notes after them.", "values": {"sites": {"La1": {"Vzz_1e21_V_per_m2": -7.72, "asymmetry": 0.26, "isotope": "139La", "quadrupole_coupling_size_MHz": 38.5, "highest_NQR_line_MHz": 8.18}, "La2": {"Vzz_1e21_V_per_m2": -6.18, "asymmetry": 0.51, "isotope": "139La", "quadrupole_coupling_size_MHz": 30.8, "highest_NQR_line_MHz": 6.42}, "La3": {"Vzz_1e21_V_per_m2": -3.34, "asymmetry": 0.52, "isotope": "139La", "quadrupole_coupling_size_MHz": 16.6, "highest_NQR_line_MHz": 3.46}, "La4": {"Vzz_1e21_V_per_m2": 5.65, "asymmetry": 0.38, "isotope": "139La", "quadrupole_coupling_size_MHz": 28.1, "highest_NQR_line_MHz": 5.94}, "La5": {"Vzz_1e21_V_per_m2": -3.63, "asymmetry": 0.75, "isotope": "139La", "quadrupole_coupling_size_MHz": 18.1, "highest_NQR_line_MHz": 3.65}, "B1": {"Vzz_1e21_V_per_m2": -2.47, "asymmetry": 0.12, "isotope": "11B", "quadrupole_coupling_size_MHz": 2.42, "highest_NQR_line_MHz": 1.21}, "B2": {"Vzz_1e21_V_per_m2": -2.42, "asymmetry": 0.1, "isotope": "11B", "quadrupole_coupling_size_MHz": 2.37, "highest_NQR_line_MHz": 1.19}, "C1": {"Vzz_1e21_V_per_m2": -2.16, "asymmetry": 0.3}, "C2": {"Vzz_1e21_V_per_m2": -2.2, "asymmetry": 0.34}, "C3": {"Vzz_1e21_V_per_m2": -2.34, "asymmetry": 0.21}, "I1": {"Vzz_1e21_V_per_m2": 12.9, "asymmetry": 0.65, "Vzz_axis": "along c (towards a neighbouring B)", "isotope": "127I", "quadrupole_coupling_size_MHz": 214, "highest_NQR_line_MHz": 60.1}, "I2": {"Vzz_1e21_V_per_m2": 14.5, "asymmetry": 0.12, "Vzz_axis": "at 43° to its shortest bond (to La)", "isotope": "127I", "quadrupole_coupling_size_MHz": 241, "highest_NQR_line_MHz": 72.0}, "I3": {"Vzz_1e21_V_per_m2": 13.6, "asymmetry": 0.9, "Vzz_axis": "at 47° to its shortest bond (to La)", "isotope": "127I", "quadrupole_coupling_size_MHz": 226, "highest_NQR_line_MHz": 60.8}}}, "structure": {"origin_choice": 2, "cell": {"a": 3.988, "b": 33.889, "c": 8.29}, "sites": [["La", "2a", 0.25, 0.25, 0.0694], ["La", "4e", 0.25, 0.1939, 0.4489], ["La", "4e", 0.25, 0.5091, 0.6836], ["La", "4e", 0.25, 0.5952, 0.422], ["La", "4e", 0.25, 0.6349, 0.8334], ["B", "2b", 0.25, 0.75, 0.7204], ["B", "4e", 0.25, 0.0803, 0.3727], ["C", "4e", 0.25, 0.0437, 0.4704], ["C", "4e", 0.25, 0.1239, 0.3686], ["C", "4e", 0.25, 0.7074, 0.7614], ["I", "2b", 0.25, 0.75, 0.288], ["I", "4e", 0.25, 0.1527, 0.8329], ["I", "4e", 0.25, 0.5487, 0.0699]], "relaxed_in": "r²SCAN", "starting_structure": "a calculated one from the Materials Project"}, "ground_state": {"method": "r²SCAN", "program": "dft", "energy_above_hull_meV_per_atom": 0, "magnetic_order": "none"}, "notes_on_the_results": {"notes": ["By Löwdin's projections, I1's p orbital along the axis of Vzz holds 1.71 electrons, and the two across it 1.79 each on average; I2's p orbital along the axis of Vzz holds 1.69 electrons, and the two across it 1.80 each on average; I3's p orbital along the axis of Vzz holds 1.70 electrons, and the two across it 1.80 each on average. These counts move charge from anions to cations, so they compare only between sites with like neighbours, and to about 0.03 electron. In our tests an imbalance of under 0.2 electron followed the gradient poorly.", "At La1, La2, La3, La4, La5, B1, B2, C1, C2 and C3, a coarser mesh of k-points may change the gradient by up to a quarter, or by 0.04 × 10²¹ V/m² where it is small.", "Where the asymmetry is near 1, Vzz's sign and axis say little."]}, "run_times": {"this_property": ["r²SCAN single point with electric field gradients, 2 runs (46 atoms): 41 s (48 k-points) and 75 s (100 k-points) on 16 vCPUs (AMD EPYC).", "r²SCAN single point (46 atoms, 90 k-points): 2.1 min on 16 vCPUs (AMD EPYC).", "Together these used 64 vCPU-minutes."]}}